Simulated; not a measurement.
{"fragment": "TiBr4", "formula": "TiBr4", "covered_by": "H*, 12 in the cell, or 8.8 a nm²", "face": "γ-TiAl(110)", "about": "Part of a network of reactions for the thermal atomic layer deposition of TiAl on itself. The slab was cut from the crystal at rev-vdW-DF2's lattice (a = 2.808, c = 4.064 Å), and is 8.4 Å thick, with its lowest 57% of atoms held and Al outermost. Its indices are those of the usual four-atom cell, whose a is √2 times that one. In rev-vdW-DF2 it had the lowest surface energy, by only 1 to 3%, of 8 endings of 5 low-index faces that aren't polar, each in its smallest cell, at chemical potentials midway between those of the film's equilibria with its two neighbouring solids. In rev-vdW-DF2's tests of this slab with Cl, CO and an adatom, a finer k-mesh than the energies' moved an energy of adsorption by up to 0.02 eV (1.3%), a wider cell (where the site was the same) by 0.02 eV (1.4%), and more held layers by 0.09 eV (6.0%), where the percentages are of those energies' mean size. The film is taken to be this form of the crystal, though it may grow in another, or be amorphous. The clean slab has no moment in rev-vdW-DF2, but r²SCAN+rVV10 has a magnetic state that is 5 meV an atom lower, which isn't used.", "method": "Plane-wave PAW DFT in our DFT code. rev-vdW-DF2 made the structures and vibrations, from starts that learned potentials proposed, and r²SCAN+rVV10, optB88-vdW and RPBE are single points on those structures. optB88-vdW is close kin to rev-vdW-DF2, so their agreement shows little. RPBE has no dispersion, so it binds large fragments too weakly, to the slab and to each other. A star marks what is adsorbed. Energies are electronic, with no zero-point energy unless they say so. PET-MAD ran with D3 dispersion. The slab is Al48Ti36, with its lowest 48 atoms held, in a cell of 1.37 nm² by 25 Å, with a dipole correction. Its k-mesh is 2×2 shifted for structures and 3×3 for energies, which are extrapolated from a Gaussian smearing of 0.2 eV. Each energy had a search for lower electronic states. rev-vdW-DF2's also tested for a magnet, and the other methods have spin only where it found one. In a bond or a structure the slab's atoms are marked (s) and the layer's (l), and z is from the slab's highest atom under the layer alone. Atoms count as bonded within 1.22 times the sum of their covalent radii plus 0.1 Å, and hollows of different stacking aren't told apart. Wavenumbers are with the slab held still, so by the reduced mass the stretch of a bond to one of its atoms is too low, by up to about half where that atom is much the lighter. The layer is held still too, so the stretch of a heavy atom's bond to one of its light atoms can be several times too low. The layer's copies are spectators, and whatever the equation names is added to them. Every structure has that same count, which stay whole on the slab but are arranged anew, and its energy is taken against the layer alone, as its own search arranged it, which needn't be the lowest way. What is added can squeeze the spectators into the rest of a small cell, which can cost more than on a wide face at this coverage. Only a metal atom that is added, bare or in a complex, may bond to spectators, and not if one of its ligands is their like. Any other bond to one counts as another species, and so as another step. Whether such a layer would form, or last at a process's temperature, isn't tested here.", "the_layer_alone_in_rev-vdW-DF2": {"copies_by_their_bonds": {"H to 1 Al and 2 Ti": 12}}, "known_errors": ["Against 9 binding energies of H, O and small molecules on Ru, Rh and Ir, derived from measurements, the mean absolute error was 0.33 eV (29% of the mean size) in rev-vdW-DF2, 0.49 (43%) in r²SCAN+rVV10, 0.33 (29%) in optB88-vdW and 0.29 (25%) in RPBE. In rev-vdW-DF2, all of them were too strong. RPBE's error is mostly that of NH₃ and two alkanes, which it binds too weakly or not at all. In rev-vdW-DF2, 7 differences between them of over 0.2 eV (0.61 on average) were 25% off, and 100% had the right sign. So rev-vdW-DF2 missed our pass mark (0.2 eV and 25%, with differences under 50% off and 85% right in sign). Trends between faces are barely tested. No measured case had a halogen, a precursor or a large ligand, or was on Mo or a compound.", "In all 26 whole reactions that were checked against tabulated enthalpies (of metal halides, carbonyls and RuO₄), all four methods put the way from the gaseous precursor to the film too far uphill, by a mean 1.6 to 1.9 eV a molecule (47% to 57% of the mean size). Their spread doesn't show this error, and how it's shared among the steps is unknown.", "That check is of clean faces. Among spectators only two values were checked, water's binding among O on Ru and CO's barrier to burning among O on Rh (with 0.44 of a layer, against the measured 0.5), and the mean absolute error was 0.18 eV (20% of the mean size) in rev-vdW-DF2, 0.33 (37%) in r²SCAN+rVV10, 0.18 (21%) in optB88-vdW and 0.27 (30%) in RPBE. These are too few for a pass.", "A lower arrangement may exist. A fragment that is no step's reactant has seldom had such a start.", "Of 161 random states and tops on covered faces, a search twice as long from another seed found one lower by over 0.1 eV for 29 (18%), by 1.12 eV at most, and only a higher one for 25. It found one for 1 of the 2 that had none.", "In 14 random cases with no spin in the narrower cells, VASP's r²SCAN+rVV10 gave the saddles' heights over their two ends within 0.008 eV of this program's on average (1.0% of their mean size), and 0.04 eV at worst."], "search": "The learned potential PET-MAD relaxed 56 starts, and then 32 changes to the lowest. The starts brought the free molecule down onto the layer or into a hole in it, or took its poses from the clean face, so a lower form may lie behind a barrier. Another learned potential relaxed the lowest again. DFT relaxed 4 of the proposed structures.", "reaction": "TiBr4(g) → TiBr4*", "its_energy_eV": {"covered": {"rev-vdW-DF2": -2.44, "r²SCAN+rVV10": -2.58, "optB88-vdW": -2.57, "RPBE": -1.42, "range": "1.16 eV, 51% of their mean size (0.14 eV without RPBE)", "signs": "agree"}, "clean": {"rev-vdW-DF2": -2.39, "r²SCAN+rVV10": -2.56, "optB88-vdW": -2.42, "RPBE": -1.18}}, "rise_from_the_clean_face_eV": {"rev-vdW-DF2": -0.05, "r²SCAN+rVV10": -0.03, "optB88-vdW": -0.16, "RPBE": -0.24, "range": "0.21 eV, 175% of their mean size (0.13 eV without RPBE)", "signs": "too near zero to tell"}, "entrance": "PET-MAD pressed the molecule through the layer onto the slab and lifted it off in several ways, and DFT relaxed only the highest point of the lowest one or two, with the height of its centre held and springs that keep its bonds from stretching far, which can raise it. A point whose layer then moved by over 0.8 Å is passed over, so the easiest way in may be lower. It lay 2.7 Å from the slab, and at -0.86 eV against the free molecule in rev-vdW-DF2. So no clear barrier over the gas was seen, but the potential may hide one further in. In rev-vdW-DF2 it takes 1.0 eV/Å to hold it there, so it's on a steep slope, and the top lies elsewhere. The layer moved by up to 0.4 Å in that relaxation, so a point further in may lie higher.", "in_rev-vdW-DF2": {"bonded": "Ti to 4 Al and 1 Ti; Br to 1 Al (×4)", "bonded_on_the_clean_face": "Ti to 4 Al and 1 Ti; Br to 1 Al (×4)", "bonds_to_the_slab_Å": {"Ti1–Ti(s)": [2.85], "Ti1–Al(s)": [2.9, 2.9, 3.04, 3.05], "Br2–Al(s)": [2.49], "Br3–Al(s)": [2.51], "Br4–Al(s)": [2.5], "Br5–Al(s)": [2.5]}, "own_bonds_Å": {"Ti1–Br2": 2.64, "Ti1–Br3": 2.61, "Ti1–Br4": 2.63, "Ti1–Br5": 2.62}, "bader_charge_e": -1.58, "bader_charges_e": {"Ti1": 1.25, "Br2": -0.71, "Br3": -0.7, "Br4": -0.71, "Br5": -0.71}, "work_function_eV": {"the_layer_alone": 3.82, "with_it": 4.59}, "moment_of_the_cell_μB": 0.73, "to_the_nearest_spectators_Å": ["Ti1–H(l) 2.23", "Br5–H(l) 3.25", "Br3–H(l) 3.26"], "structure_Å": "Ti1 0.00 0.00 1.80; Br2 1.80 1.76 2.60; Br3 -1.79 -1.71 2.64; Br4 -1.80 1.75 2.58; Br5 1.79 -1.71 2.65; Ti(s) 0.02 0.07 -1.06; Al(s) 1.90 -1.46 0.16; Al(s) -1.91 -1.43 0.14; Al(s) 2.07 1.50 0.14; Al(s) -2.04 1.51 0.11; H(l) 0.05 1.51 0.15; H(l) 3.73 -1.41 0.06; H(l) -3.75 -1.37 0.05"}, "notes_on_the_results": {"doubts": ["TiBr4* has a moment, but r²SCAN+rVV10 would make the whole slab a magnet. So that method ran without spin, and its energy includes rev-vdW-DF2's change with spin, of -0.04 eV."]}, "run_times": ["a search for a fragment's layers with the learned potential PET-MAD (116 atoms): 2,488 s on 16 vCPUs (AMD EPYC).", "anneals by molecular dynamics, and relaxations with a learned potential, and not DFT (96 atoms): 141 s on one shared H100.", "relaxations with a learned potential, and not DFT, 2 runs (96 to 101 atoms): 1 s each on one shared H100.", "rev-vdW-DF2 relaxation of a slab in our DFT code, 9 runs (96 to 101 atoms): 57 to 472 s each on 16 vCPUs (AMD EPYC, Intel Xeon).", "rev-vdW-DF2 single point on a slab in our DFT code, with a search for lower electronic states, 7 runs (96 to 101 atoms): 23 to 331 s each on 16 vCPUs (AMD EPYC, Intel Xeon).", "a search for a fragment's poses with the learned potential PET-MAD (89 atoms): 1,091 s on 16 vCPUs (AMD EPYC).", "a search for a fragment's poses among spectators with the learned potential PET-MAD (101 atoms): 753 s on 16 vCPUs (Intel Xeon).", "r²SCAN+rVV10 single point on a slab in our DFT code, with a search for lower electronic states, 4 runs (96 to 101 atoms): 142 to 784 s each on 16 vCPUs (AMD EPYC, Intel Xeon).", "optB88-vdW single point on a slab in our DFT code, with a search for lower electronic states, 2 runs (96 atoms): 59 to 64 s each on 16 vCPUs (AMD EPYC, Intel Xeon).", "RPBE single point on a slab in our DFT code, with a search for lower electronic states, 2 runs (96 atoms): 41 to 61 s each on 16 vCPUs (AMD EPYC, Intel Xeon).", "rev-vdW-DF2 single point on a slab in our DFT code, with a search for lower electronic states, 2 runs (101 atoms): 127 to 218 s each on 32 vCPUs (AMD EPYC).", "rev-vdW-DF2 force constants of an adsorbate by finite differences in our DFT code (101 atoms): 909 s on 16 vCPUs (Intel Xeon).", "optB88-vdW single point on a slab in our DFT code, with a search for lower electronic states, 2 runs (101 atoms): 114 to 214 s each on 32 vCPUs (AMD EPYC).", "RPBE single point on a slab in our DFT code, with a search for lower electronic states, 2 runs (101 atoms): 123 to 186 s each on 32 vCPUs (AMD EPYC).", "rev-vdW-DF2 relaxation with a molecule's height held in our DFT code, with the learned potential PET-MAD choosing the steps, 2 runs (101 atoms): 277 to 380 s each on 16 vCPUs (AMD EPYC, Intel Xeon)."]}